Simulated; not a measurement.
{"formula": "Nb2AlC", "space_group": "P6_3/mmc", "property": "sound speeds, the Debye temperature, and rough estimates of the thermal conductivity", "method": {"name": "Christoffel's equation for sound, starting from the crystal as relaxed in LDA", "program": "dft", "run_in": "LDA", "by_quantity": ["Debye temperature, longitudinal speed of sound, transverse speed of sound: LDA, from the elastic constants"], "in_general": "The elastic constants, from strained cells in the ground state's own method, give the speeds and the Debye temperature. Cahill's model gives the conductivity of a glass, and Slack's formula a rough one for the crystal, with no scattering calculated and the anharmonicity guessed from Poisson's ratio. In our test on 51 measured crystals, with r²SCAN's elastic constants, Slack's was typically off by a factor of 2.6, either way. The ground state's own program gives the stresses. Our own scripts fit the elastic constants to them, and apply the published formulas."}, "values": {"longitudinal_sound_speed_of_a_polycrystal_in_km/s": 7.35, "shear_sound_speed_of_a_polycrystal_in_km/s": 4.34, "Debye_mean_of_the_sound_speeds_in_km/s": 4.79, "highest_sound_speed_in_any_direction_in_km/s": 7.59, "lowest_sound_speed_in_any_direction_in_km/s": 3.86, "acoustic_impedance_of_a_polycrystal_in_MRayl": 48.7, "Debye_temperature_from_the_elastic_constants_in_K": 591, "least_lattice_thermal_conductivity_at_300_K_by_Cahill's_model_in_W/(m_K)": 1.23, "lattice_thermal_conductivity_at_300_K_by_Slack's_formula_in_W/(m_K)": null}, "structure": {"cell": {"a": 3.077, "c": 13.738}, "sites": [["Nb", "4f", "1/3", "2/3", 0.5891], ["Al", "2c", "1/3", "2/3", 0.25], ["C", "2a", 0, 0, 0]], "relaxed_in": "LDA", "starting_structure": "a calculated one from the Materials Project"}, "notes_on_the_results": {"notes": ["Sound, from the elastic constants by the DFT code's LDA: in a polycrystal 7.35 km/s lengthwise and 4.34 in shear, from a bulk modulus of 192 GPa, a shear modulus of 125 GPa and a density of 6.63 g/cm³. Its acoustic impedance is 48.7 MRayl.", "The three waves' speeds in km/s are 7.18, 4.78 and 4.26 along a; 6.90, 4.78 and 4.78 along c. Over all directions they range from 3.86 to 7.59.", "Debye temperature: 591 K, from a mean speed of 4.79 km/s, which is over the single crystal's directions and weights the slowest waves most.", "Cahill's model gives 1.23 W/(m K) at 300 K for the conductivity that its lattice would have as a glass, which is roughly the least that it could have.", "In LDA it is a metal, whose electrons carry and scatter heat, so Slack's estimate is left out."]}, "run_times": {"this_calculation": ["LDA relaxation in a fixed cell for the elastic constants, 4 runs (8 atoms, 2,420 k-points): from 8 s (3 steps) to 27 s (5 steps) on 16 vCPUs (AMD EPYC), summing to 67 s."]}}